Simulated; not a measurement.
{"formula": "LiHg3", "space_group": "P6_3/mmc", "property": "surface energy and work function", "of": {"face": "(1 0 -1 1)", "termination": "LiHg, with 2 Hg at 1.21 Å beneath it as cut"}, "method": {"name": "r²SCAN on a slab", "program": "dft", "known_error": "In our r²SCAN tests, work functions were 0.2 eV too low on average and up to 0.7 (37 faces of 16 crystals), and five elements' mean surface energies within 21% of measurement; compounds' are untested."}, "notes": ["The surface stress is rough: in our test on one face of a metal, it went from 0.8 to 1.9 N/m with the mesh and the thickness.", "The cut breaks 21.2 Hg–Hg (3.07 to 3.30 Å) and 21.2 Li–Hg (3.01 to 3.21 Å) bonds per nm², for the two new faces together.", "The slab is bare and stoichiometric. A learned potential (PET-OMat) chose its cut and starting positions, from which r²SCAN relaxed it, with its middle held. A reconstruction may have been missed, and no other thickness was tried.", "The values leave out spin–orbit coupling."], "caution": "The crystal's structure or ground state is in some doubt; see the notes after the results.", "values": {"surface_energy_J_per_m2": 0.45, "work_function_eV": 3.69, "tensile_surface_stress_averaged_over_directions_N_per_m": 0.7, "outer_atoms_move_out_from_slab_middle_A": {"Hg": 0.12, "Li": -0.3}}, "structure": {"cell": {"a": 6.415, "c": 4.824}, "sites": [["Li", "2c", "1/3", "2/3", 0.25], ["Hg", "6h", 0.8285, 0.657, 0.25]], "relaxed_in": "r²SCAN", "starting_structure": "a calculated one from the Materials Project", "slab": {"atoms": 24, "thickness_A": 10.9, "surface_cell": {"a": 6.41, "b": 8.03, "gamma": 66.4}}}, "ground_state": {"method": "r²SCAN", "program": "dft", "energy_above_hull_meV_per_atom": 7, "magnetic_order": "none"}, "notes_on_the_results": {"notes": ["Another cut of this face gives 0.45 J/m².", "The remaining notes are on the crystal's structure and ground state.", "Learned potentials relaxed some other structures of this formula and put them higher, and DFT didn't calculate them, so one may still be lower."]}, "run_times": {"this_property": ["The learned potential PET-OMat, first guess at the structure, which DFT may not use (8 atoms): 17 s on 4 vCPUs (Intel Xeon).", "The learned potential PET-OMat, screening and relaxations of candidate slabs, 3 runs (at most 112 atoms): from 38 s (1 face) to 4.0 min (12 faces) on 16 vCPUs, summing to 5.3 min.", "r²SCAN relaxation in a fixed cell (24 atoms, 48 k-points, cell with vacuum, 5 steps): 30 s on 16 vCPUs (AMD EPYC).", "r²SCAN relaxation in a fixed cell (24 atoms, 48 k-points, cell with vacuum, 6 steps): 4 s on one H100 GPU.", "r²SCAN single point (24 atoms, 108 k-points, cell with vacuum): 22 s on 16 vCPUs (AMD EPYC).", "r²SCAN single point, 2 runs (8 atoms): 20 s (1,134 k-points) and 67 s (1,296 k-points) on 4 vCPUs (AMD EPYC).", "r²SCAN single point (24 atoms, 108 k-points, cell with vacuum): 4 s on one H100 GPU.", "r²SCAN relaxation in a fixed cell, 3 runs (24 atoms, 36 k-points, cell with vacuum): from 12 s to 53 s (both of those: 5 steps) on 16 vCPUs, summing to 1.7 min.", "r²SCAN single point, 3 runs (24 atoms, 81 k-points, cell with vacuum): 15 to 54 s each on 16 vCPUs (Intel Xeon), summing to 1.9 min.", "r²SCAN single point (8 atoms, 1,458 k-points): 45 s on 4 vCPUs (Intel Xeon).", "Together these used 2.8 vCPU-hours and 8 s of an H100.", "These runs were for 5 cuts of its faces together."]}}